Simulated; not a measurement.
{"material": "amorphous SiO₂/largely crystalline HfO₂ with an oxide layer of 50% Mo and 50% Tm", "family": "dipole layers between amorphous silica and largely crystalline hafnia", "design": {"dopant": "Mo", "codopant": "Tm", "share": 50}, "added_cations_1e14_per_cm2": {"Mo": 3.63, "Tm": 3.63}, "method": "Learned potentials made this structure. NEP89 quenched the two films, and PET-MAD relaxed them, and then, with every mass set to 25 u, melted the middle of the stack at 5000 K, held it at 3200 K for 4.5 ps, cooled it to 1400 K in 9 ps and then to 100 K, and relaxed it. r²SCAN in our DFT code at 500 eV (PAW, Γ point, dipole correction) then relaxed it for up to 12 steps, towards 0.12 eV/Å. Atoms tagged 0 stayed where the potentials put them, and those tagged 2 moved as one body. The undoped stacks' and crystalline oxides' values were calculated beforehand in our DFT code, with the same PAW files. A threshold shift is the vacuum step of a blank, which is the same stack with a layer of HfO₂, less this stack's. The learned potential is poor for open 4f shells, so it melted Lu in place of Tm, and only the DFT relaxation tells the two apart. There Tm is trivalent, with its 4f electrons held in the core, so their levels are left out of the gap.", "check_against_measurements": "This method missed its check: for six elements, differences between mean shifts were 0.32 V off, where 0.25 was allowed and predicting no change gives 0.44. That supports a large change's direction, and not its size. The other quantities are unchecked. No measured shift was compared for Mo. No measured shift was compared for Tm.", "limits": "There is no silicon channel, gate metal or fixed charge, and the layer was put at the interface by hand. The potentials have no explicit long-range electrostatics. PET-MAD's energies favour large dipoles more than r²SCAN's do, so it probably exaggerates differences between layers. The slab's free faces can set its gap. The melt's height is fixed by an assumed volume for each oxide, which the added thickness mostly repeats.", "note": "This is one small glass. Its step scatters from glass to glass by 0.6 to 1.2 V, depending on the layer, so only the mean of many is a prediction. A state's shares are as our DFT code divides it among the atoms, and another division would give other shares.", "caution": "Some of these results are doubtful; see the notes after them.", "zero_of_the_shifts": "The blank only adds HfO₂ to HfO₂, which should shift nothing, yet its vacuum step lies 0.26 ± 0.05 V from that of the stack with no layer, for an unknown cause. So the zero of these shifts is unsure by about that much, and those from the blank were mostly more negative than the measured ones. This layer's mean shift is negative from the blank and positive from the stack with no layer, so the calculation doesn't show which way it moves a threshold.", "threshold_shift_of_all_cells_V": {"mean": -0.023, "standard_error": 0.073, "cells": 126, "mean_from_the_stack_with_no_layer": 0.239}, "r2SCAN": {"vacuum_step_hafnia_less_silica_eV": -1.79, "slab_gap_eV": 3.255, "highest_filled_state_shares": {"Si": 0.03, "O": 0.95, "Hf": 0.0, "Tm": 0.01, "Mo": 0.01}, "lowest_empty_state_shares": {"Si": 0.01, "O": 0.38, "Hf": 0.0, "Tm": 0.03, "Mo": 0.57}, "threshold_shift_V": -0.051, "largest_force_left_eV_per_angstrom": 0.114, "dopants": {"Mo": {"effective_coordination_number": 4.1, "oxygen_bond_angstrom": 1.788, "share_of_its_oxygens_on_Si": 0.24, "share_of_its_oxygens_on_Hf": 0.29}, "Tm": {"effective_coordination_number": 5.12, "oxygen_bond_angstrom": 2.194, "share_of_its_oxygens_on_Si": 0.41, "share_of_its_oxygens_on_Hf": 0.45}}, "Si_O_Si_bridges": 40, "oxygens_on_one_Si": 16, "O_O_bonds": 0}, "structure_from_the_learned_potentials": {"cell_angstrom": [10.5, 10.5, 30.0], "elements": "Si O O O O Si Si O O O Si O Si O O Si Si O Si Si O O O O O O O Si O O Si O O O O O O O Si O Si Si O O Si O Si O O O O Si O O O O Si O O O Si O O Si O O Si O O Si Si Si O O O O Hf O O Hf Hf O O O O O Hf O O O O O Hf O O O Hf O O O O O O Hf O O Hf Hf Hf O O O O O Hf O O Hf Hf Hf O O Hf O O Hf O O O O Hf Hf O O Hf O Hf O Hf Hf O Hf Hf O Tm O O Mo O O O O O O O O O Tm Mo O Tm O O Mo O O O Mo Tm O", "tags": "11111010010010001101010101001101001111001001101010010010000111100101101111211121121112111212112221221111212212122111111222222121212211222212222211111111111111111111111111", "positions_angstrom": [[3.498, 10.358, 15.603], [7.444, 7.126, 13.477], [2.928, 8.723, 11.193], [6.954, 1.224, 10.65], [3.748, 2.757, 20.937], [1.683, 9.349, 5.952], [0.224, 6.596, 10.255], [3.358, 4.165, 8.548], [4.925, 0.256, 5.709], [7.969, 9.368, 11.369], [9.61, 0.079, 6.136], [5.833, 0.377, 8.176], [3.032, 2.319, 11.538], [0.012, 7.313, 8.828], [5.95, 8.423, 5.38], [5.747, 9.278, 8.446], [8.15, 2.174, 10.058], [3.408, 3.64, 12.334], [7.364, 8.308, 6.224], [4.394, 0.139, 13.375], [2.105, 6.207, 7.795], [6.75, 5.9, 10.914], [8.967, 1.576, 5.958], [2.162, 6.755, 15.523], [4.511, 8.769, 7.501], [5.722, 9.274, 10.057], [7.072, 8.589, 7.807], [4.584, 9.181, 5.907], [9.518, 1.561, 10.699], [1.398, 2.245, 11.43], [1.116, 0.447, 8.257], [3.491, 0.99, 12.349], [8.209, 4.13, 6.648], [3.106, 8.949, 5.229], [4.996, 0.765, 18.766], [7.281, 9.558, 17.204], [8.088, 3.795, 10.298], [5.715, 10.216, 12.536], [8.014, 2.541, 6.88], [8.266, 6.064, 8.549], [0.166, 1.327, 11.802], [0.682, 6.831, 7.424], [0.907, 7.991, 6.345], [0.614, 10.254, 12.065], [6.606, 10.163, 11.153], [1.533, 2.036, 8.242], [0.036, 4.241, 15.224], [8.243, 2.182, 8.452], [1.296, 5.396, 10.067], [2.145, 10.183, 7.264], [6.48, 2.259, 6.472], [1.434, 9.299, 11.013], [10.131, 0.107, 7.694], [10.202, 5.732, 6.768], [4.636, 0.883, 14.853], [7.892, 6.78, 6.055], [8.597, 5.654, 6.999], [3.987, 2.076, 7.282], [8.492, 9.428, 5.816], [0.46, 7.95, 11.182], [8.037, 5.407, 10.089], [3.649, 6.442, 9.999], [9.321, 6.106, 10.913], [5.31, 1.259, 6.913], [0.48, 10.253, 5.258], [3.52, 2.1, 9.979], [3.064, 2.584, 8.48], [1.313, 10.189, 9.674], [4.921, 7.067, 12.238], [2.675, 5.5, 9.115], [3.489, 7.17, 11.484], [5.357, 2.082, 17.848], [1.939, 0.479, 18.88], [2.057, 3.051, 19.094], [1.991, 9.365, 22.958], [8.425, 3.055, 19.436], [9.046, 6.938, 20.687], [3.746, 0.205, 20.97], [8.99, 9.365, 22.956], [3.659, 9.531, 19.004], [2.009, 6.967, 20.621], [3.742, 9.039, 24.77], [0.257, 8.076, 20.756], [0.032, 3.084, 17.726], [0.271, 0.206, 21.005], [1.987, 1.393, 22.756], [0.3, 4.317, 19.453], [0.294, 8.448, 17.094], [3.715, 5.58, 21.158], [5.49, 4.114, 22.956], [7.215, 0.716, 21.014], [8.991, 4.117, 22.959], [5.402, 6.976, 20.675], [2.002, 8.394, 19.023], [3.74, 1.346, 24.71], [0.24, 6.598, 24.721], [3.742, 10.478, 23.239], [5.77, 3.056, 19.182], [7.241, 6.597, 24.715], [1.992, 4.117, 22.954], [7.226, 7.914, 20.592], [9.412, 0.698, 18.791], [6.593, 1.925, 16.857], [5.325, 1.521, 20.686], [0.243, 3.787, 24.769], [5.452, 8.497, 19.013], [5.49, 7.893, 24.346], [0.24, 10.48, 23.24], [7.263, 4.826, 18.977], [7.239, 3.788, 24.771], [0.241, 2.784, 20.812], [0.24, 9.041, 24.769], [8.988, 1.394, 22.759], [5.404, 5.695, 19.116], [1.946, 2.296, 17.141], [10.362, 7.847, 14.352], [1.896, 5.571, 19.153], [9.087, 1.504, 20.6], [0.292, 9.492, 19.168], [8.99, 7.894, 24.347], [8.992, 6.645, 22.762], [3.742, 6.597, 24.718], [5.49, 2.642, 24.345], [5.488, 1.392, 22.76], [0.24, 1.347, 24.712], [1.995, 1.644, 20.616], [7.239, 9.038, 24.77], [9.315, 0.82, 16.138], [5.488, 6.64, 22.762], [9.007, 8.488, 19.096], [8.991, 2.642, 24.345], [1.99, 7.894, 24.35], [7.585, 4.144, 17.134], [7.281, 5.408, 21.064], [0.241, 5.232, 23.247], [5.492, 9.364, 22.954], [3.742, 5.231, 23.245], [7.241, 1.346, 24.717], [8.707, 2.326, 17.457], [7.241, 5.229, 23.244], [1.989, 6.645, 22.765], [1.991, 2.642, 24.342], [7.242, 10.48, 23.243], [3.74, 3.788, 24.77], [9.111, 8.197, 12.578], [3.453, 9.496, 14.162], [10.105, 1.748, 13.279], [8.856, 1.041, 14.435], [10.204, 5.578, 16.215], [1.524, 3.63, 15.705], [7.288, 1.769, 14.187], [7.295, 6.793, 17.753], [5.312, 5.204, 14.241], [9.193, 5.619, 19.146], [0.248, 5.526, 21.168], [0.448, 4.812, 13.796], [3.731, 8.09, 20.722], [6.868, 3.71, 15.104], [0.524, 7.214, 15.842], [7.397, 4.479, 13.109], [2.57, 4.962, 13.75], [8.704, 9.916, 13.898], [3.84, 9.584, 16.966], [7.238, 8.399, 18.426], [2.179, 0.759, 15.944], [3.986, 2.781, 17.298], [9.199, 3.263, 15.353], [6.342, 5.913, 12.861], [3.768, 4.322, 19.451], [2.419, 6.478, 12.424]]}, "structure_after_r2SCAN": {"cell_angstrom": [10.5, 10.5, 30.0], "elements": "Si O O O O Si Si O O O Si O Si O O Si Si O Si Si O O O O O O O Si O O Si O O O O O O O Si O Si Si O O Si O Si O O O O Si O O O O Si O O O Si O O Si O O Si O O Si Si Si O O O O Hf O O Hf Hf O O O O O Hf O O O O O Hf O O O Hf O O O O O O Hf O O Hf Hf Hf O O O O O Hf O O Hf Hf Hf O O Hf O O Hf O O O O Hf Hf O O Hf O Hf O Hf Hf O Hf Hf O Tm O O Mo O O O O O O O O O Tm Mo O Tm O O Mo O O O Mo Tm O", "tags": "11111010010010001101010101001101001111001001101010010010000111100101101111211121121112111212112221221111212212122111111222222121212211222212222211111111111111111111111111", "positions_angstrom": [[3.583, 10.528, 15.477], [7.462, 7.33, 13.407], [2.983, 8.794, 11.13], [7.0, 1.264, 10.649], [3.889, 3.162, 20.697], [1.683, 9.349, 5.952], [0.248, 6.613, 10.257], [3.358, 4.165, 8.548], [4.925, 0.256, 5.709], [8.061, 9.409, 11.242], [9.61, 0.079, 6.136], [5.833, 0.377, 8.176], [3.126, 2.34, 11.474], [0.012, 7.313, 8.828], [5.95, 8.423, 5.38], [5.747, 9.278, 8.446], [8.195, 2.204, 10.051], [3.502, 3.682, 12.231], [7.364, 8.308, 6.224], [4.52, 0.198, 13.297], [2.105, 6.207, 7.795], [6.762, 5.961, 10.844], [8.967, 1.576, 5.958], [2.36, 6.804, 15.404], [4.511, 8.769, 7.501], [5.747, 9.286, 10.056], [7.072, 8.589, 7.807], [4.584, 9.181, 5.907], [9.582, 1.596, 10.66], [1.497, 2.256, 11.353], [1.116, 0.447, 8.257], [3.611, 1.026, 12.27], [8.209, 4.13, 6.648], [3.106, 8.949, 5.229], [5.107, 1.11, 18.551], [7.356, 9.916, 16.953], [8.132, 3.822, 10.303], [5.841, 10.23, 12.506], [8.014, 2.541, 6.88], [8.266, 6.064, 8.549], [0.248, 1.372, 11.743], [0.682, 6.831, 7.424], [0.907, 7.991, 6.345], [0.664, 10.291, 12.048], [6.68, 10.185, 11.095], [1.533, 2.036, 8.242], [0.118, 4.424, 15.033], [8.243, 2.182, 8.452], [1.31, 5.402, 10.073], [2.145, 10.183, 7.264], [6.48, 2.259, 6.472], [1.475, 9.329, 10.997], [10.131, 0.107, 7.694], [10.202, 5.732, 6.768], [4.753, 1.005, 14.737], [7.892, 6.78, 6.055], [8.597, 5.654, 6.999], [3.987, 2.076, 7.282], [8.492, 9.428, 5.816], [0.524, 7.974, 11.153], [8.076, 5.429, 10.081], [3.669, 6.48, 9.939], [9.343, 6.14, 10.911], [5.31, 1.259, 6.913], [0.48, 10.253, 5.258], [3.602, 2.083, 9.93], [3.064, 2.584, 8.48], [1.314, 10.211, 9.668], [4.991, 7.212, 12.13], [2.675, 5.5, 9.115], [3.548, 7.25, 11.398], [5.461, 2.405, 17.61], [2.052, 0.884, 18.639], [2.204, 3.445, 18.854], [2.131, 9.802, 22.715], [8.506, 3.407, 19.215], [9.178, 7.305, 20.426], [3.878, 0.613, 20.751], [9.129, 9.802, 22.714], [3.824, 9.874, 18.85], [2.146, 7.355, 20.393], [3.881, 9.476, 24.528], [0.366, 8.467, 20.557], [0.156, 3.346, 17.548], [0.421, 0.61, 20.782], [2.127, 1.829, 22.514], [0.454, 4.701, 19.188], [0.548, 8.59, 16.908], [3.854, 5.978, 20.908], [5.63, 4.55, 22.714], [7.341, 1.111, 20.799], [9.131, 4.554, 22.717], [5.576, 7.352, 20.426], [2.131, 8.806, 18.881], [3.88, 1.783, 24.468], [0.379, 7.035, 24.478], [3.882, 10.914, 22.997], [5.874, 3.413, 18.913], [7.38, 7.034, 24.473], [2.131, 4.553, 22.712], [7.394, 8.34, 20.326], [9.511, 1.025, 18.609], [6.708, 2.223, 16.64], [5.456, 1.926, 20.449], [0.383, 4.224, 24.527], [5.601, 8.826, 18.791], [5.63, 8.329, 24.104], [0.379, 10.916, 22.998], [7.403, 5.188, 18.692], [7.379, 4.224, 24.529], [0.374, 3.182, 20.554], [0.379, 9.477, 24.527], [9.128, 1.83, 22.517], [5.563, 6.064, 18.877], [2.055, 2.504, 16.976], [10.598, 8.022, 14.195], [2.029, 5.974, 18.902], [9.21, 1.901, 20.376], [0.41, 9.852, 18.983], [9.129, 8.33, 24.104], [9.131, 7.081, 22.52], [3.882, 7.033, 24.476], [5.63, 3.078, 24.103], [5.628, 1.829, 22.517], [0.38, 1.783, 24.47], [2.127, 2.054, 20.382], [7.378, 9.475, 24.528], [9.376, 1.033, 16.024], [5.628, 7.077, 22.52], [9.174, 8.798, 18.79], [9.13, 3.078, 24.103], [2.129, 8.331, 24.107], [7.682, 4.459, 16.893], [7.411, 5.838, 20.819], [0.38, 5.668, 23.004], [5.631, 9.8, 22.712], [3.881, 5.667, 23.002], [7.381, 1.782, 24.474], [8.827, 2.625, 17.25], [7.381, 5.666, 23.002], [2.129, 7.081, 22.523], [2.13, 3.078, 24.1], [7.381, 10.916, 23.0], [3.88, 4.224, 24.527], [9.198, 8.312, 12.53], [3.547, 9.599, 14.091], [10.222, 1.861, 13.208], [8.925, 1.183, 14.314], [10.344, 5.746, 16.063], [1.601, 3.771, 15.474], [7.39, 1.951, 13.996], [7.424, 7.154, 17.476], [5.341, 5.312, 14.092], [9.324, 5.959, 18.9], [0.397, 5.916, 20.914], [0.517, 5.005, 13.613], [3.892, 8.47, 20.52], [6.927, 3.883, 14.913], [0.731, 7.347, 15.677], [7.526, 4.702, 13.018], [2.699, 5.023, 13.678], [8.752, 10.051, 13.8], [3.938, 9.791, 16.846], [7.382, 8.75, 18.166], [2.282, 0.962, 15.775], [4.09, 3.062, 17.027], [9.291, 3.449, 15.2], [6.405, 6.092, 12.76], [3.907, 4.722, 19.186], [2.514, 6.542, 12.354]]}, "notes_on_the_results": {"known_limit": "Where our DFT code holds a lanthanide's 4f shell in the core, it uses pslibrary's PAW files with an added f projector. That projector was set by agreement with VASP, so a repeat in VASP isn't wholly independent. "}, "run_times": ["melt and quench of 2 cells with the learned potential PET-MAD, 64 runs (170 atoms): 2,460 to 6,256 s each on 4 vCPUs (AMD EPYC, Intel Xeon).", "r²SCAN relaxation in our DFT code, 127 runs (170 atoms): 142 to 1,276 s each on 16 vCPUs (AMD EPYC, Intel Xeon).", "HSE06 single point in our DFT code, 4 runs (170 atoms): 620 to 1,234 s each on 16 vCPUs (AMD EPYC, Intel Xeon)."]}